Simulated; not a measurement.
{"formula": "Hf3Rh2Sn3", "space_group": "P-62m", "property": "plasma frequency and Fermi velocity", "method": {"name": "r²SCAN", "program": "The DFT code and BoltzTraP2 26.3.1", "known_error": "In our tests on 28 metals, its plasma frequencies missed the measured ones by 13% in the median and were mostly too high, most of all in the magnets Fe and FeSn, at 1.7 and 2.6 times the measured."}, "notes": ["BoltzTraP2 interpolated the bands from 300 irreducible k-points. The sums over the Fermi surface are at 300 K, without spin–orbit coupling. The plasma frequency is Drude's, unscreened. All electrons are taken to have one mean free path λ, which isn't calculated. Correlations that make electrons heavier are left out."], "values": {"plasma_frequency_eV": 3.48, "rms_fermi_velocity_1e5_m_per_s": 4.37, "resistivity_times_mean_free_path_1e-16_ohm_m2": 19.4, "lowest_plasma_frequency_eV": 3.01, "highest_plasma_frequency_eV": 4.28, "resistivity_times_mean_free_path_along_best_axis_1e-16_ohm_m2": 14.1, "resistivity_times_mean_free_path_along_worst_axis_1e-16_ohm_m2": 23.9}, "structure": {"cell": {"a": 7.462, "c": 3.277}, "sites": [["Hf", "3f", 0.3957, 0, 0], ["Rh", "2d", "1/3", "2/3", 0.5], ["Sn", "3g", 0.7475, 0, 0.5]], "relaxed_in": "r²SCAN", "starting_structure": "a calculated one from the Alexandria database"}, "ground_state": {"method": "r²SCAN", "program": "dft", "energy_above_hull_meV_per_atom": 63, "magnetic_order": "none"}, "notes_on_the_results": {"notes": ["The plasma frequency is 3.01 eV in the ab plane and 4.28 along c, with a root mean square of 3.48. On their own k-mesh, these sums have 0.48 states per eV and atom at the Fermi level.", "The resistivity times λ is 23.9 × 10⁻¹⁶ Ω m² in the ab plane and 14.1 along c, with a harmonic mean of 19.4."]}, "run_times": {"this_property": ["r²SCAN single point with band energies, 2 runs (8 atoms, 324 k-points): 27 s (bands at 64 k-points) and 44 s (bands at 132 k-points) on 4 vCPUs (AMD EPYC).", "r²SCAN single point with band energies, 3 runs (8 atoms, 324 k-points): from 18 s (bands at 300 k-points) to 26 s (bands at 320 k-points) on 16 vCPUs (AMD EPYC), summing to 68 s.", "BoltzTraP2, band interpolation and Boltzmann transport, 3 runs (8 atoms, 6 bands): from 4 s (64 irreducible k-points) to 5 s (300 irreducible k-points) on 4 vCPUs (AMD EPYC), summing to 14 s.", "Together these used 24 vCPU-minutes."]}}